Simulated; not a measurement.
{"formula": "Li4Pd2TlGe", "space_group": "P-4m2", "property": "electric field gradients and quadrupole couplings", "method": {"name": "r²SCAN", "program": "our DFT code", "known_error": "In our tests on 74 crystals, 83 quadrupole couplings of various elements lay typically 10% from the measured ones, and within 25% four times in five, though small ones can be far off."}, "notes": ["The gradients are for atoms at rest. Vzz is the tensor's principal value of largest size. A coupling is the size of eQVzz/h, for the isotope's tabulated quadrupole moment Q (Stone, IAEA, INDC(NDS)-0833, 2021). A site's number counts its element's sites in the structure's order.", "Spin–orbit coupling is left out, which can move the gradients at and beside Tl. In our tests it moved some heavy elements' by next to nothing, and Bi's in Bi₂Se₃ by over half.", "The gradient at Pd is what is left of large parts that cancel. In our repeats of gradients over 0.3 × 10²¹ V/m² that passed our other checks, our DFT code's and VASP's sizes differed by over a quarter at 3 of 36 sites of Pd and 12 of 55 of Pt.", "We haven't compared a gradient at Tl with measurement, so the known error doesn't cover it."], "caution": "Some of these results are doubtful; see the notes after them.", "structure": {"cell": {"a": 4.331, "c": 6.437}, "sites": [["Li", "1a", 0, 0, 0], ["Li", "1c", 0.5, 0.5, 0.5], ["Li", "2g", 0, 0.5, 0.2712], ["Pd", "2g", 0, 0.5, 0.7163], ["Tl", "1b", 0.5, 0.5, 0], ["Ge", "1d", 0, 0, 0.5]], "relaxed_in": "r²SCAN", "starting_structure": "a calculated one from the Open Quantum Materials Database"}, "values": {"sites": {"Li1": {"Vzz_1e21_V_per_m2": -0.02}, "Li2": {"Vzz_1e21_V_per_m2": 0.03}, "Li3": {"Vzz_1e21_V_per_m2": -0.03}, "Pd": {"Vzz_1e21_V_per_m2": 2.48, "asymmetry": 0.84, "isotope": "105Pd", "quadrupole_coupling_size_MHz": 39.6, "highest_NQR_line_MHz": 10.8}, "Tl": {"Vzz_1e21_V_per_m2": -5.63, "asymmetry": 0.0}, "Ge": {"Vzz_1e21_V_per_m2": 2.27, "asymmetry": 0.0, "isotope": "73Ge", "quadrupole_coupling_size_MHz": 10.8, "highest_NQR_line_MHz": 1.8}}}, "ground_state": {"method": "r²SCAN", "program": "our DFT code", "energy_above_hull_meV_per_atom": 0, "magnetic_order": "none"}, "notes_on_the_results": {"notes": ["At Pd, Tl and Ge, a coarser mesh of k-points may change the gradient by up to a quarter, or by 0.04 × 10²¹ V/m² where it is small.", "At Li1 the asymmetry comes out as 0.00, with Vzz along c, and 7Li's coupling and highest NQR line as 0.022 and 0.011 MHz. Only Vzz is given as a value, and it shows only that the gradient is near zero, since in a metal so small a one may be mostly the k-mesh's noise.", "At Li2 the asymmetry comes out as 0.00, with Vzz along c, and 7Li's coupling and highest NQR line as 0.029 and 0.015 MHz. Only Vzz is given as a value, and it shows only that the gradient is near zero, since in a metal so small a one may be mostly the k-mesh's noise.", "At Li3 the asymmetry comes out as 0.14, with Vzz at right angles to c, and 7Li's coupling and highest NQR line as 0.033 and 0.017 MHz. Only Vzz is given as a value, and it shows only that the gradient is near zero, since in a metal so small a one may be mostly the k-mesh's noise.", "Where the asymmetry is near 1, Vzz's sign and axis say little."]}, "run_times": {"this_property": ["Our DFT code, r²SCAN single point with electric field gradients (8 atoms, 3,200 k-points): 9 s on 16 vCPUs (AMD EPYC).", "Our DFT code, r²SCAN single point with electric field gradients (8 atoms, 1,536 k-points): 14 s on 4 vCPUs (AMD EPYC).", "Together these used 3.3 vCPU-minutes."]}}